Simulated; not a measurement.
{"formula": "Ba3InAlSi2", "space_group": "Imm2", "property": "optical response and colour of a metal", "method": {"name": "r²SCAN", "program": "dft", "known_error": "In our tests on 21 metals, its reflectance near 633 nm missed the measured one by 4 percentage points in the median, but by 19 to 28 in copper, TiN and AuAl₂, and in an earlier test by 38 in VN."}, "notes": ["The spectrum is that of independent particles, without local fields or spin–orbit coupling. The free electrons' damping isn't calculated, but taken as 0.1 eV. The transitions between bands are smeared by 0.1 eV, and their lifetimes, which would smooth peaks and dips, are left out.", "A reflectance is a flat surface's at normal incidence, and the colour is that of its mirror reflection in daylight. They and ε are means over polarisations. The film is free-standing and has that mean ε, and the sunlight is AM1.5G. The sphere is far smaller than the wavelength, and a value for a range is a mean over photon energy.", "The lowest plasmon is taken as the first energy at which ε₁ rises through zero with an ε₂ under 2, or under 5 if that zero is sharp. The strongest peak of energy loss can lie far higher. Over 8 eV ε₁ often grazes zero, so the plasmon can be many eV wide, and another zero could have counted. Its energy hasn't been tested against measurement."], "values": {"unscreened_plasma_energy_of_free_electrons_eV": 2.09, "least_unscreened_plasma_energy_over_polarisations_eV": 0.63, "polarisation_of_plasmon_and_onset": "along a", "lowest_plasmon_eV": 10.48, "interband_onset_eV": null, "reflectance_percent": {"450 nm": 44, "550 nm": 41, "633 nm": 40, "650 nm": 40}, "permittivity_at_633_nm": {"ε1": 8.2, "ε2": 13}, "interband_ε2": {"0.5 eV": 7.6, "0.75 eV": 7.0, "1 eV": 11, "1.25 eV": 11, "1.5 eV": 11, "2 eV": 12, "3 eV": 14, "5 eV": 5.7}, "colour_CIELAB": {"L*": 70, "a*": 0, "b*": -3, "C*": 3}, "sunlight_absorbed_by_an_opaque_piece_percent": 60, "daylight_through_a_10_nm_film_percent": 32, "width_of_hyperbolic_range_eV": 0.27, "absorption_of_a_small_sphere_in_water_um2_per_um3": {"400 to 700 nm": 12, "700 to 1350 nm": 4.7}, "mean_interband_ε2_from_800_to_2500_nm": 9.5}, "structure": {"cell": {"a": 4.387, "b": 5.163, "c": 20.283}, "sites": [["Ba", "2a", 0, 0, 0], ["Ba", "2a", 0, 0, 0.3703], ["Ba", "2b", 0, 0.5, 0.6828], ["In", "2b", 0, 0.5, 0.2485], ["Al", "2b", 0, 0.5, 0.116], ["Si", "2a", 0, 0, 0.5507], ["Si", "2a", 0, 0, 0.8242]], "relaxed_in": "r²SCAN", "starting_structure": "a calculated one from the Open Quantum Materials Database"}, "ground_state": {"method": "r²SCAN", "program": "dft", "energy_above_hull_meV_per_atom": 31, "magnetic_order": "none"}, "notes_on_the_results": {"notes": ["The free electrons' plasma energy is 2.09 eV (3.0 along a, 2.0 along b and 0.6 along c). The plasmon is given for light polarised along a, where the crystal conducts best. That polarisation's ε₁ first rises through zero at 0.66 eV, but with an ε₂ of 5.9 that is too damped to count as a plasmon. The lowest zero that is sharp, or has little loss, is the plasmon at 10.48 eV.", "Up to 8 eV, the mean ε₂ of the transitions between bands has a local peak of 15 at 2.8 eV. For light polarised along a, the ε₂ of the transitions between bands is already over 1 at 0.3 eV, the lowest energy that is looked at, so no onset is given. A clear window, in which it stays under 1 just above the plasmon, is looked for only where the plasmon lies under 5 eV.", "At 633 nm, by axis, ε is 7.8 + 17i along a, 7.3 + 8.1i along b and 9.5 + 13i along c. Depending on the polarisation, it reflects 46% along a, 33% along b and 40% along c, a contrast of 13 points.", "Between 0.5 and 5 eV, a small sphere of it in water absorbs with its most prominent peak at 0.62 eV, where its cross-section for each volume is 7.0 μm² per μm³ and ε is −3.0 + 6.2i for the polarisation that absorbs most. By 5 eV that cross-section has risen further, to 94. The sphere's plasmon needs ε₁ near −3.5 and a small ε₂.", "From 0.3 eV, the lowest energy that is looked at, to 0.57 eV the crystal is hyperbolic: ε₁ is negative for one polarisation and positive for another, and in both larger in size than ε₂. The loss matters least at 0.35 eV, where ε is −48 + 21i along a, −19 + 24i along b and 27 + 8.0i along c. Its upper end is set by the negative ε₁, and just beyond it ε is −6.5 + 6.8i along a."]}, "run_times": {"this_property": ["r²SCAN single point with independent-particle optics (7 atoms, 320 k-points, 160-point k-mesh for the optics, 105 bands, k·p interpolation between the k-points): 2.1 min on 4 vCPUs (AMD EPYC)."]}}